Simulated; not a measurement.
{"formula": "CsTl2Br4", "space_group": "Cmcm", "property": "electric field gradients and quadrupole couplings", "method": {"name": "r²SCAN+rVV10", "program": "dft", "known_error": "In our tests on 74 crystals, 83 quadrupole couplings of various elements lay typically 10% from the measured ones, and within 25% four times in five, though small ones can be far off."}, "notes": ["The gradients are for atoms at rest. Vzz is the tensor's principal value of largest size. A coupling is the size of eQVzz/h, for the isotope's tabulated quadrupole moment Q (Stone, IAEA, INDC(NDS)-0833, 2021). A site's number counts its element's sites in the structure's order.", "Spin–orbit coupling is left out, which can move the gradients at and beside Tl. In our tests it moved some heavy elements' by next to nothing, and Bi's in Bi₂Se₃ by over half.", "We haven't compared a gradient at Tl with measurement, so the known error doesn't cover it."], "caution": "Some of these results are doubtful; see the notes after them.", "values": {"sites": {"Cs": {"Vzz_1e21_V_per_m2": 2.26, "asymmetry": 0.15, "isotope": "133Cs", "quadrupole_coupling_size_MHz": 0.187, "highest_NQR_line_MHz": 0.04}, "Tl": {"Vzz_1e21_V_per_m2": -10.0, "asymmetry": 0.68}, "Br1": {"Vzz_1e21_V_per_m2": -19.6, "asymmetry": 0.89, "Vzz_axis": "at 85° to its shortest bond (to Tl)", "isotope": "79Br", "quadrupole_coupling_size_MHz": 146, "highest_NQR_line_MHz": 82.2}, "Br2": {"Vzz_1e21_V_per_m2": 30.9, "asymmetry": 0.17, "Vzz_axis": "along c (towards a neighbouring Tl)", "isotope": "79Br", "quadrupole_coupling_size_MHz": 231, "highest_NQR_line_MHz": 116}, "Br3": {"Vzz_1e21_V_per_m2": -4.08, "asymmetry": 0.15, "Vzz_axis": "at 82° to its shortest bond (to Tl)", "isotope": "79Br", "quadrupole_coupling_size_MHz": 30.4, "highest_NQR_line_MHz": 15.3}}}, "structure": {"cell": {"a": 4.716, "b": 13.373, "c": 16.068}, "sites": [["Cs", "4c", 0, 0.1111, 0.25], ["Tl", "8f", 0, 0.3715, 0.0676], ["Br", "4a", 0, 0, 0], ["Br", "4c", 0, 0.4044, 0.25], ["Br", "8f", 0, 0.2796, 0.6056]], "relaxed_in": "r²SCAN+rVV10", "starting_structure": "a calculated one from the Alexandria database"}, "ground_state": {"method": "r²SCAN+rVV10", "program": "dft", "energy_above_hull_meV_per_atom": 83, "magnetic_order": "none"}, "notes_on_the_results": {"notes": ["By Löwdin's projections, Br1's p orbital along the axis of Vzz holds 1.90 electrons, and the two across it 1.69 each on average; Br2's p orbital along the axis of Vzz holds 1.57 electrons, and the two across it 1.86 each on average; Br3's p orbital along the axis of Vzz holds 1.80 electrons, and the two across it 1.76 each on average. These counts move charge from anions to cations, so they compare only between sites with like neighbours, and to about 0.03 electron. In our tests such counts followed large changes of a gradient, but not always those of about 10%.", "At Cs and Tl, a coarser mesh of k-points may change the gradient by up to a quarter, or by 0.04 × 10²¹ V/m² where it is small.", "Where the asymmetry is near 1, Vzz's sign and axis say little."]}, "run_times": {"this_property": ["r²SCAN+rVV10 single point with electric field gradients, 2 runs (14 atoms): 20 s (384 k-points) and 21 s (225 k-points) on 16 vCPUs.", "r²SCAN+rVV10 single point (14 atoms, 225 k-points): 42 s on 16 vCPUs (Intel Xeon).", "Together these used 22 vCPU-minutes."]}}